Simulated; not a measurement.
{"formula": "Pd5Pt2Cu", "space_group": "I4/mmm", "property": "plasma frequency and Fermi velocity", "method": {"name": "r²SCAN", "program": "The DFT code and BoltzTraP2 26.3.1", "known_error": "In our tests on 28 metals, its plasma frequencies missed the measured ones by 13% in the median and were mostly too high, most of all in the magnets Fe and FeSn, at 1.7 and 2.6 times the measured."}, "notes": ["BoltzTraP2 interpolated the bands from 7560 irreducible k-points. The sums over the Fermi surface are at 300 K, without spin–orbit coupling. The plasma frequency is Drude's, unscreened. All electrons are taken to have one mean free path λ, which isn't calculated. Correlations that make electrons heavier are left out."], "caution": "The crystal's structure or ground state is in some doubt; see the notes after the results.", "structure": {"cell": {"a": 3.883, "c": 15.497}, "sites": [["Pd", "2a", 0, 0, 0], ["Pd", "8g", 0, 0.5, 0.1211], ["Pt", "4e", 0, 0, 0.2485], ["Cu", "2b", 0, 0, 0.5]], "relaxed_in": "r²SCAN", "starting_structure": "a calculated one from the Alexandria database"}, "values": {"plasma_frequency_eV": 5.68, "rms_fermi_velocity_1e5_m_per_s": 3.51, "resistivity_times_mean_free_path_1e-16_ohm_m2": 6.94, "lowest_plasma_frequency_eV": 4.94, "highest_plasma_frequency_eV": 6.01, "resistivity_times_mean_free_path_along_best_axis_1e-16_ohm_m2": 6.03, "resistivity_times_mean_free_path_along_worst_axis_1e-16_ohm_m2": 9.92}, "ground_state": {"method": "r²SCAN", "program": "dft", "energy_above_hull_meV_per_atom": 27, "magnetic_order": "none"}, "notes_on_the_results": {"notes": ["The plasma frequency is 6.01 eV in the ab plane and 4.94 along c, with a root mean square of 5.68. On their own k-mesh, these sums have 1.46 states per eV and atom at the Fermi level.", "The resistivity times λ is 6.03 × 10⁻¹⁶ Ω m² in the ab plane and 9.92 along c, with a harmonic mean of 6.94.", "The remaining notes are on the crystal's structure and ground state.", "The crystal lies 27 meV per atom above another structure of this formula, one built by analogy with a form of Li₂Pd₅Cu, in space group Immm."]}, "run_times": {"this_property": ["r²SCAN single point with band energies, 2 runs (8 atoms, 400 k-points): 19 s (bands at 65 k-points) and 23 s (bands at 161 k-points) on 4 vCPUs.", "r²SCAN single point with band energies, 19 runs (8 atoms, 400 k-points): from 10 s (bands at 945 k-points) to 31 s (bands at 890 k-points) on 16 vCPUs, summing to 5.0 min.", "BoltzTraP2, band interpolation and Boltzmann transport, 5 runs (8 atoms, 11 bands): from 9 s (65 irreducible k-points) to 58 s (2,669 irreducible k-points) on 4 vCPUs (Intel Xeon), summing to 2.0 min.", "BoltzTraP2, band interpolation and Boltzmann transport (8 atoms, 11 bands, 7,560 irreducible k-points): 4.4 min on 32 vCPUs (Intel Xeon).", "Together these used 3.8 vCPU-hours."]}}